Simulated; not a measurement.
{"formula": "CsAg3S2", "space_group": "C2/m", "property": "band gap", "method": {"name": "HSE06, without phonons or spin–orbit coupling, but for the values that name the coupling", "program": "dft", "known_error": "In our tests on 80 compounds of Cu or Ag, HSE06 missed the measured gap by 0.35 eV on average, and was usually too narrow."}, "notes": ["Coordinates of k are in the reciprocal axes of the conventional cell.", "The remaining notes are on the crystal's structure and ground state.", "A real form can lie above another if it is made at high pressure or temperature. DFT can also misrank two forms, as r²SCAN puts rutile above anatase, and hcp Co above bcc."], "values": {"band_gap_eV": 1.31, "gap_type": "indirect, but nearly direct", "valence_top_at": "zone-boundary point k = (1, 0, −0.5)", "conduction_bottom_at": "Γ", "least_direct_gap_eV": 1.33, "least_direct_gap_at": "Γ", "band_gap_with_spin_orbit_eV": 1.3}, "structure": {"cell": {"a": 16.147, "b": 4.325, "c": 9.118, "beta": 112.88}, "sites": [["Cs", "4i", 0.1343, 0, 0.0414], ["Ag", "4i", 0.0601, 0, 0.4056], ["Ag", "4i", 0.3104, 0, 0.5824], ["Ag", "4i", 0.4053, 0, 0.3561], ["S", "4i", 0.1918, 0, 0.689], ["S", "4i", 0.4769, 0, 0.7631]], "relaxed_in": "r²SCAN", "starting_structure": "a measured one from the Crystallography Open Database"}, "ground_state": {"method": "r²SCAN", "program": "dft", "energy_above_hull_meV_per_atom": 21, "band_gap_eV": 0.75, "magnetic_order": "none"}, "notes_on_the_results": {"notes": ["The gap with spin–orbit coupling is HSE06's, less the 0.01 eV that the coupling takes from the gap in r²SCAN on this structure.", "The remaining notes are on the crystal's structure and ground state.", "The crystal lies 21 meV per atom above another structure of this formula, one built by analogy with a form of CsAu₃S₂, in space group P-3m1."]}, "run_times": {"this_property": ["HSE06 single point with band energies (12 atoms, 60 k-points, bands at 3 k-points): 74 s on 16 vCPUs (Intel Xeon).", "r²SCAN+SOC single point with band energies (12 atoms, 60 k-points, with a search for the band edges over many further k-points): 21 s on 16 vCPUs (AMD EPYC).", "Together these used 25 vCPU-minutes.", "Of these, the runs added for a study of the band edges with spin–orbit coupling (methods run: r²SCAN+SOC) used 5.6 vCPU-minutes.", "A calculation may also rest on runs that weren't added for it."]}}